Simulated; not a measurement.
{"formula": "CuWO4", "space_group": "P-1", "property": "the gap and the moments in a hybrid functional", "method": {"name": "a hybrid functional, starting from the crystal as relaxed in r²SCAN", "program": "dft", "settings": {"hybrid": "PBE0"}, "run_in": "PBE0", "as_run": ["The DFT code calculated the crystal as relaxed in r²SCAN, with no atom moved and in its magnetic order, in PBE0, which has 25% exact exchange at every range, with the rest of exchange and correlation from PBE."], "in_general": "Bands and any moments are made self-consistent in the hybrid from the ground state's magnetic order, with atoms held and without spin–orbit coupling. The less a crystal screens, the more exact exchange it needs. In our tests against 125 nonmagnetic solids' measured gaps, HSE06 was mostly nearer where PBE0 gave under 5 eV, which averaged 0.5 too wide. PBE0 was nearer above. Beyond 6.5 eV both fell short. The DFT code gives the levels and the moments, and our own scripts find the band edges among them."}, "notes": ["The DFT code calculated the crystal as relaxed in r²SCAN, with no atom moved and in its magnetic order, in PBE0, which has 25% exact exchange at every range, with the rest of exchange and correlation from PBE."], "values": {"band_gap_by_PBE0_in_eV": 4.3}, "structure": {"cell": {"a": 4.72, "b": 4.874, "c": 5.874, "alpha": 87.78, "beta": 82.03, "gamma": 86.96}, "sites": [["Cu", "2i", 0.0065, 0.2476, 0.3447], ["W", "2i", 0.4779, 0.2551, 0.8279], ["O", "2i", 0.2348, 0.9036, 0.3806], ["O", "2i", 0.2491, 0.4297, 0.649], ["O", "2i", 0.2832, 0.9485, 0.911], ["O", "2i", 0.2858, 0.4289, 0.1206]], "relaxed_in": "r²SCAN", "starting_structure": "a measured one from the Crystallography Open Database"}, "notes_on_the_results": {"notes": ["Band gap (PBE0): 4.30 eV, indirect. The least direct gap is 4.36 eV. That is in the zone of the magnetic cell, which is twice as large as the crystal's primitive cell and folds its bands. r²SCAN's own gap is 1.28 eV, and its least direct gap is 1.30 eV.", "Moments in PBE0: Cu 0.77 (0.68 before) μB, with a net moment of 0.00 μB per formula unit."]}, "run_times": {"this_calculation": ["PBE0 single point with band energies (24 atoms, 32 k-points, bands at 5 k-points, spin-polarised): 56 s on 16 vCPUs (AMD EPYC)."]}}